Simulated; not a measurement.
{"formula": "W3Mn3C", "space_group": "Fd-3m", "property": "magnetocrystalline anisotropy and orbital moments", "method": {"name": "r²SCAN with spin–orbit coupling, by second variation with a local stand-in for r²SCAN's exchange–correlation kernel in the spins' response", "program": "dft", "known_error": "We haven't tested its orbital moments against measurements."}, "notes": ["Orbital moments are means over a site's atoms, within atomic spheres, in second variation, and positive where parallel to the atom's spin.", "The finest k-mesh has 125 points, with 195 empty bands and a smearing of 0.1 eV.", "The remaining notes are on the crystal's structure and ground state.", "r²SCAN can give a metal moments that are too large, or that the real one lacks, and can choose the wrong order."], "structure": {"origin_choice": 2, "cell": {"a": 11.264}, "sites": [["W", "48f", 0.4353, 0.125, 0.125], ["Mn", "16c", 0, 0, 0], ["Mn", "32e", 0.2079, 0.2079, 0.2079], ["C", "16d", 0.5, 0.5, 0.5]], "relaxed_in": "r²SCAN", "starting_structure": "a calculated one from the Materials Project"}, "values": {"anisotropy_constant_MJ_per_m3": null, "spin_magnetisation_T": 0.4, "orbital_moments_μB": {"spins along a": {"W": -0.004, "Mn1": 0.041, "Mn2": 0.044}}}, "ground_state": {"method": "r²SCAN", "program": "dft", "energy_above_hull_meV_per_atom": 68, "magnetic_order": "ferrimagnetic"}, "notes_on_the_results": {"notes": ["In the calculated order, spins are opposed in all of the Mn1–Mn2 pairs at 2.44 Å and in none of the Mn2–Mn2 pairs at 2.64 Å. An element's sites are numbered as they come in the structure. The real crystal's pattern can be another.", "Spin–orbit coupling is added to the collinear state by second variation. In r²SCAN the spin moments within atomic spheres are W −0.09, Mn1 −2.42, Mn2 2.90 μB.", "The crystal and its order are cubic, so to second order in the coupling no direction is favoured. The fourth-order constant that is left isn't calculated. In a metal it is usually some hundredths of a MJ/m³, but can be much more where an atom has a large orbital moment."]}, "run_times": {"this_property": ["r²SCAN single point with force-theorem magnetic anisotropy (28 atoms, 5×5×5 k-mesh, spin-polarised): 77 s on 16 vCPUs (AMD EPYC)."]}}